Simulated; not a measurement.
{"formula": "NaSrLaH6", "space_group": "P3", "property": "band gap", "method": {"name": "HSE06, without phonons or spin–orbit coupling, but for the values that name the coupling", "program": "dft", "known_error": "In our tests on crystals other than halides to which it gave 4 to 6 eV, HSE06 missed 14 measured band gaps by 0.4 eV on average, nearly always too narrow, and 28 edges of absorption by as much, either way."}, "notes": ["HSE06's band edges were sought on its k-mesh, at points where the ground state's bands lie at or near their edges, and where its own levels pointed to a narrower gap. So a place that symmetry doesn't fix is usually taken from those bands, and is only rough.", "Coordinates of k are in the reciprocal axes of the conventional cell."], "values": {"band_gap_eV": 4.03, "gap_type": "indirect", "valence_top_at": "near k = (0.32, 0.33, 0.01)", "conduction_bottom_at": "near k = (0.33, 0.33, 0.3)", "least_direct_gap_eV": 4.56, "least_direct_gap_at": "near k = (0.32, 0.32, 0.2)", "band_gap_with_spin_orbit_eV": 3.99}, "structure": {"cell": {"a": 6.122, "c": 3.852}, "sites": [["Na", "1a", 0, 0, 0], ["Sr", "1b", "1/3", "2/3", 0.1914], ["La", "1c", "2/3", "1/3", 0.6748], ["H", "3d", 0.0752, 0.7002, 0.6902], ["H", "3d", 0.4103, 0.1057, 0.1724]], "relaxed_in": "r²SCAN", "starting_structure": "a calculated one, made by putting other elements into a structure from the Materials Project or the Crystallography Open Database and relaxing it with the learned potential PET-OMat"}, "ground_state": {"method": "r²SCAN", "program": "dft", "energy_above_hull_meV_per_atom": 10, "band_gap_eV": 3.47, "magnetic_order": "none"}, "notes_on_the_results": {"notes": ["The gap with spin–orbit coupling is HSE06's, less the 0.04 eV that the coupling takes from the gap in r²SCAN on this structure."]}, "run_times": {"this_property": ["HSE06 single point with band energies (9 atoms, 36 k-points, bands at 6 k-points): 10 s on 16 vCPUs (AMD EPYC).", "r²SCAN+SOC single point with band energies (9 atoms, 72 k-points, with a search for the band edges over many further k-points): 11 s on 16 vCPUs (Intel Xeon).", "Together these used 5.6 vCPU-minutes.", "Of these, the runs added for a study of the band edges with spin–orbit coupling (methods run: r²SCAN+SOC) used 2.9 vCPU-minutes.", "A calculation may also rest on runs that weren't added for it."]}}